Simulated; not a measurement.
{"what": "Modifying a surface, as before an etch: added H, on bare Al(111)", "coverage": "6 H atoms in the cell, which is 7.3 per nm², or 1/2 for each (1×1) cell of the unreconstructed face", "series": "The coverage changes, through 1, 3, 4, 6, 9, 12, 18 and 24 in the cell.", "method": "Plane-wave PAW DFT in our DFT code, with a smooth cutoff centred on 570 eV, a shifted 4×4 mesh, a dipole correction, and Gaussian smearing of 0.2 eV, extrapolated to zero. Slabs and gases were relaxed in r²SCAN+rVV10. RPBE and rev-vdW-DF2 are single points on the r²SCAN+rVV10 structures and lattice, and of those only rev-vdW-DF2 has dispersion. The cell keeps the untreated lattice, so a modified layer can be strained. Energies have no zero-point, thermal or spin–orbit terms, and none is a barrier. Each slab's energy had a search for lower electronic states, spin-polarised ones included. Each gas is the lowest of a few shapes, in each functional's own lowest spin, which needn't be the measured ground state.", "starting_surface": "Al₆₀, over 82.7 Å². The slab was cut from the bulk crystal, with 5 atomic layers. The lowest 2 are held at the bulk's places.", "search": "Basin hopping with short anneals, on the learned potentials PET-MAD-XS and PET-MAD-S (1.6), which have no spin, tried 11,744 structures, with the added atoms on the surface, in its bonds and beneath it. From the lowest, 200 more were tried on another learned potential. The lowest structures at a lower coverage (repeated at other sites) and with other added elements were also tried here, first on a learned potential. The surface's own atoms could move, but none was added or lost. A structure didn't count if a molecule had come off (but for a hydride that hydrogen bonds hold), if two like added atoms had bonded, if one lay among the held atoms, or if it stood over 6 Å above the starting top. DFT calculated 21 of them and relaxed 11, with PET-MAD-S choosing the optimiser's steps. DFT ranked them without spin, apart from the few that had a search for lower states. The lowest in this cell needn't be the real surface's form, nor one that it can reach.", "known_errors": "This kind's check against measurements passed for structures, and missed for energies and levels. In r²SCAN+rVV10, 25 bond lengths of adatoms on metals, Si and Ge were off by a mean 1.3% (0.03 Å), and the commonest site was right in all 30 layers, though for I on Ni(100) the lowest structure was a rebuilt one, and not the measured overlayer. It overbound H, O, Cl and I on metals by a mean 12% of the bond to the free atom (0.41 eV in 14 cases, against a mark of 8%), and by 28% in the four with a halogen. On those 14, rev-vdW-DF2 erred by 12% and RPBE by 5%. They take the lowest calculated coverage, which can be below the measured one. In r²SCAN+rVV10, eight changes of a work function, ionisation energy or electron affinity were off by a mean 38% (0.51 eV, against a mark of 25%), and 11 of 12 measured signs were right. The largest error was 87% (2.6 eV), for O on diamond, where the search found a rebuilt layer that the real surface needn't have. Against nine measured enthalpies of reactions among main-group gases, the bare electronic energies were off by a mean 2% (0.16 eV) in r²SCAN+rVV10, 8% in RPBE, 5% in rev-vdW-DF2 and 2% in HSE06. Against four of tungsten's fluorides, which also lack spin–orbit coupling, r²SCAN+rVV10 overbound by a mean 7% (0.9 eV). Removal energies haven't been checked against measurements, and aren't etch rates. They can jump by several eV between coverages, with how well the hole heals. Of about 1,600 whose remaining atoms another calculation also reached, a fifth were over 10% lower with the rest in its lowest known form. RPBE's removal energies can be far below the others'. In one test each on Si, TiN and HfO₂, relaxing the slabs in RPBE at its own volume raised them by 1, 5 and 19% (up to 0.65 eV), which closed under a fifth of that difference. A second search, twice as hard and from another seed, ended over 0.05 eV a cell above or below the first in 3 of 78 plain overlayers, and in 33 of 76 rebuilt layers. Those 33 differed by a median 3% of the mean reaction energy (0.04 eV), and four by over 10%. On the same structures and one k-point, VASP differed from our DFT code by a mean 0.7% in both 173 reaction energies (0.01 eV) and 100 removal energies (0.03 eV). Lower structures can still have been missed. A rebuilt layer's shift of levels depends on the structure that its search ended in, which all the methods share. In 76 such layers a second search moved it by a mean 22% (0.24 eV) in r²SCAN+rVV10, and by up to 2 eV, with a change of sign. It moved 78 plain overlayers' shifts by a mean 4%, and seven of those by 0.05 to 0.5 eV.", "lowest_structure_in_r²SCAN+rVV10": "Back bonds broken in the cell: 8. Added atoms that lie beneath a neighbour: 3. Atoms other than H, N, O, S and halogens that lie over 1.2 Å from the starting places that they best match: 1 Al (up to 5.1 Å; 1 lifted by over 1.5 Å, and at most 2.6). New bonds among the surface's own atoms: 1 Al–Al.", "reaction_energies_eV (negative is downhill)": [{"reaction": "1/2 H₂(g) → H(surface)", "mean_from_the_starting_surface": {"r²SCAN+rVV10": 0.09, "RPBE": 0.2, "rev-vdW-DF2": 0.08}, "methods_on_its_sign": "they agree", "mean_from_4_to_6_in_the_cell": {"r²SCAN+rVV10": -0.05, "RPBE": 0.08, "rev-vdW-DF2": -0.05}}, {"reaction": "H(g) → H(surface)", "mean_from_the_starting_surface": {"r²SCAN+rVV10": -2.25, "RPBE": -2.09, "rev-vdW-DF2": -2.35}, "methods_on_its_sign": "they agree"}], "taking_off_an_atom": {"about": "The energy to take one atom of the surface into the gas, alone or with ligands from within 5 Å. PET-MAD-S ranked up to 12 unlike atoms that have enough within that reach, mostly with only their own and the nearest others, and DFT relaxed what the easiest of those left behind. That had no further search, so each value is an upper bound on its reaction's energy in this cell. A lone atom was taken from a modified site. Bonds and moves are net changes, since a like atom can drop into the hole. Only these products were tried.", "from_this_surface": [{"leaves_as": "AlH(g)", "its_unpaired_electrons_in_r²SCAN+rVV10": 0, "energy_eV": {"r²SCAN+rVV10": 3.59, "RPBE": 2.79, "rev-vdW-DF2": 2.98}, "methods_on_the_sign": "they agree", "bonds_cut": {"Al–Al": 9, "Al–H": 2}, "its_ligands": "It had none of its 1 ligand, and took 1 from other atoms.", "atoms_tried": 12, "largest_move_of_the_rest_Å": 0.18}, {"leaves_as": "AlH₃(g)", "its_unpaired_electrons_in_r²SCAN+rVV10": 0, "energy_eV": {"r²SCAN+rVV10": 1.74, "RPBE": 1.17, "rev-vdW-DF2": 1.57}, "methods_on_the_sign": "they agree", "bonds_cut": {"Al–Al": 1, "Al–H": 3}, "its_ligands": "It had 3 of its 3 ligands already.", "atoms_tried": 12, "largest_move_of_the_rest_Å": 0.35, "with_the_rest_in_its_lowest_known_form": {"about": "Another calculation reached a lower structure of the remaining atoms, by taking AlH off the surface with added H (4 in the cell). Getting there from this one may take several hops, which weren't calculated.", "energy_eV": {"r²SCAN+rVV10": 1.61, "RPBE": 1.09, "rev-vdW-DF2": 1.48}}}], "from_the_starting_surface": [{"leaves_as": "Al(g)", "its_unpaired_electrons_in_r²SCAN+rVV10": 1, "energy_eV": {"r²SCAN+rVV10": 4.39, "RPBE": 3.73, "rev-vdW-DF2": 3.83}, "methods_on_the_sign": "they agree", "bonds_cut": {"Al–Al": 9}, "atoms_tried": 1, "largest_move_of_the_rest_Å": 0.04}]}, "the_modified_layer": {"about": "All in r²SCAN+rVV10, as means over each group. For the surface's own atoms, two numbers are the values before and after the modification. Bonds are judged by distance. A back bond joins two of the starting surface's atoms, other than H and terminal groups, and counts as broken once it's 25% longer or another atom has gone into it. ICOHP (more negative for a stronger covalent bond, and not a bond energy) and the bond order ICOBI come from our DFT code's own, still provisional projection, and compare only between bonds of the same elements. Bader's charges are left out where their basins are in doubt. Löwdin's depend on the projection, and show only trends.", "added_atoms": [{"atoms": "3 H, bonded to 2 Al, with at least one of those over 0.6 Å above it", "height_over_those_Å": 0.58, "Bader_charge_e": -0.85, "Löwdin_charge_e": -0.17, "H–Al": {"length_Å": 1.754, "range_Å": [1.65, 1.86], "ICOHP_eV": -3.04, "ICOBI": 0.42}}, {"atoms": "2 H, bonded to 2 Al", "height_over_those_Å": 0.83, "Bader_charge_e": -0.87, "Löwdin_charge_e": -0.12, "H–Al": {"length_Å": 1.773, "range_Å": [1.73, 1.79], "ICOHP_eV": -3.04, "ICOBI": 0.4}}, {"atoms": "1 H, bonded to 1 Al", "height_over_those_Å": 1.58, "Bader_charge_e": -0.72, "Löwdin_charge_e": -0.17, "H–Al": {"length_Å": 1.582, "ICOHP_eV": -5.4, "ICOBI": 0.88}}], "lowest_and_highest_added_atom_over_the_starting_top_Å": [0.74, 4.16], "mean_distance_to_the_nearest_like_added_atom_Å": {"H": 2.58}, "the_surface's_atoms": [{"atoms": "5 Al, bonded to 1 H of the added atoms", "rise_Å": -0.02, "Bader_charge_e": [0.01, 0.43], "change_of_Löwdin_charge_e": 0.07, "back_bonds_an_atom": {"before": 9.0, "kept": 8.4, "broken": 0.6, "new": {"Al": 0.2}}, "kept_back_bonds": {"to": "Al", "length_Å": [2.834, 2.839], "ICOHP_eV": [-1.95, -1.89], "ICOBI": [0.302, 0.287]}}, {"atoms": "1 Al, bonded to 2 H of the added atoms", "rise_Å": 0.12, "Bader_charge_e": [0.01, 0.82], "change_of_Löwdin_charge_e": 0.15, "back_bonds_an_atom": {"before": 9.0, "kept": 9.0}, "kept_back_bonds": {"to": "Al", "length_Å": [2.833, 2.908], "ICOHP_eV": [-1.97, -1.6], "ICOBI": [0.305, 0.245]}}, {"atoms": "1 lifted Al, bonded to 4 H of the added atoms", "rise_Å": 2.58, "Bader_charge_e": [0.01, 2.29], "change_of_Löwdin_charge_e": 0.64, "back_bonds_an_atom": {"before": 9.0, "kept": 1.0, "broken": 8.0, "new": {"Al": 1.0}}, "kept_back_bonds": {"to": "Al", "length_Å": [2.82, 3.021], "ICOHP_eV": [-2.22, -0.76], "ICOBI": [0.344, 0.151]}}], "broken_back_bonds_in_the_cell": 8}, "levels_eV": {"work_function_before_and_after": {"r²SCAN+rVV10": [4.19, 4.27], "RPBE": [4.02, 4.14], "rev-vdW-DF2": [4.24, 4.36]}, "its_change": {"r²SCAN+rVV10": 0.08, "RPBE": 0.12, "rev-vdW-DF2": 0.12}}, "other_structures": {"others_that_r²SCAN+rVV10_relaxed_to_within_0.01_to_0.2_eV_a_cell": 6, "some_with_other_sites_or_bonds (which needn't be the next lowest)": [{"r²SCAN+rVV10_energy_above_this_one_eV_a_cell": 0.69, "added_atoms": "6 H bonded to 3 Al, in an fcc hollow. Broken bonds of the surface's own: 0."}, {"r²SCAN+rVV10_energy_above_this_one_eV_a_cell": 0.88, "added_atoms": "4 H bonded to 3 Al, in an fcc hollow; 2 H bonded to 1 Al. Broken bonds of the surface's own: 0."}]}, "structure": {"about": "Relaxed in r²SCAN+rVV10, in Cartesian Å, and without its 36 deepest atoms.", "cell": [[9.77, 0.0, 0.0], [-4.885, 8.461, 0.0], [0.0, 0.0, 29.0]], "added": ["H -2.44 6.94 15.45", "H -3.32 8.27 13.24", "H -0.95 7.09 13.18", "H -3.19 5.69 13.16", "H 2.56 4.43 12.17", "H 2.57 1.41 12.04"], "others": ["Al -2.47 7.00 13.87", "Al 1.56 0.07 11.41", "Al 6.47 5.62 11.33", "Al -0.80 7.06 11.33", "Al 1.61 5.62 11.26", "Al 6.49 0.00 11.25", "Al 6.51 2.83 11.24", "Al 8.91 1.40 11.24", "Al 4.06 4.24 11.24", "Al 4.10 1.44 11.20", "Al -0.82 4.21 11.20", "Al 4.04 7.06 11.18", "Al 0.83 1.42 8.97", "Al 3.23 0.00 8.96", "Al 0.83 4.22 8.96", "Al 3.24 2.84 8.96", "Al 3.23 5.64 8.94", "Al -1.64 5.64 8.92", "Al -4.07 7.05 8.91", "Al 8.15 0.01 8.91", "Al -1.62 2.82 8.91", "Al 0.80 7.07 8.90", "Al 5.72 1.42 8.90", "Al 5.70 4.24 8.89"]}, "run_times": ["r²SCAN+rVV10 relaxation of the starting surface in our DFT code, with other functionals' single points (60 atoms): 284 s on 16 vCPUs (AMD EPYC).", "r²SCAN+rVV10 relaxations of a gas in our DFT code, with other functionals' single points, 5 runs (1 to 4 atoms): 29 to 1,196 s each on 8 vCPUs (AMD EPYC, AMD EPYC 9755).", "relaxations with the treatment undone, on the learned potential PET-MAD-S (1.6): 20 s on 32 vCPUs (Intel Xeon 6975P-C).", "r²SCAN+rVV10 relaxations of the surfaces that products leave behind, in our DFT code, with other functionals' single points, 3 runs (59 to 64 atoms): 225 to 742 s each on 32 vCPUs (AMD EPYC 9755, Intel Xeon).", "basin hopping on the learned potentials PET-MAD-XS and PET-MAD-S (1.6), 2 runs (66 atoms): 686 to 848 s each on 16 vCPUs (AMD EPYC, Intel Xeon).", "random changes to structures, with no calculation: 4 s on 4 vCPUs (AMD EPYC).", "relaxations with a learned potential, and not DFT, 3 runs (66 atoms): 1 to 13 s each on one shared H100.", "r²SCAN+rVV10 relaxations of a coverage's candidates in our DFT code, with other functionals' single points, 2 runs (66 atoms): 383 to 1,476 s each on 32 vCPUs (AMD EPYC 9755, Intel Xeon)."]}